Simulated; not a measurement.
{"step": "CH3CHCH* → CH3CCH* + H*", "face": "Ru(10-11)", "about": "Part of a network of reactions for the thermal atomic layer deposition of Ru on itself. The slab was cut from the crystal at rev-vdW-DF2's lattice (a = 2.711, c = 4.276 Å), and is 6.5 Å thick, with its lowest 50% of atoms held. In rev-vdW-DF2 its surface energy is 10% above that of the lowest face that was tried, (0001). In rev-vdW-DF2's tests of this slab with Cl, CO and an adatom, a finer k-mesh than the energies' moved an energy of adsorption by up to 0.02 eV (1.0%), a wider cell (where the site was the same) by 0.008 eV (0.4%), and more held layers by 0.09 eV (4.8%), where the percentages are of those energies' mean size.", "method": "Plane-wave PAW DFT in our DFT code. rev-vdW-DF2 made the structures and vibrations, from starts that learned potentials proposed, and r²SCAN+rVV10, optB88-vdW and RPBE are single points on those structures. optB88-vdW is close kin to rev-vdW-DF2, so their agreement shows little, and RPBE has no dispersion, so it binds large fragments too weakly. A star marks what is adsorbed. Each fragment is alone in its cell on a clean face, where a film that grows is crowded and rough. Energies are electronic, with no zero-point energy unless they say so. The slab is Ru56, with its lowest 28 atoms held, in a cell of 0.93 nm² by 22.5 Å, with a dipole correction. Its k-mesh is 2×2 shifted for structures and 3×3 for energies, which are extrapolated from a Gaussian smearing of 0.2 eV. Each energy had a search for lower electronic states. rev-vdW-DF2's also tested for a magnet, and the other methods have spin only where it found one. Wavenumbers are with the slab held still, so by the reduced mass the stretch of a bond to one of its atoms is too low, by up to about half where that atom is much the lighter. Reactants and products are each at their lowest found, and apart, from runs that aren't among those timed here. Atoms count as bonded within 1.22 times the sum of their covalent radii plus 0.1 Å, and hollows of different stacking aren't told apart.", "search": "The learned potential PET-MAD began 18 scans and 40 guesses with the bonds half made, and refined the lowest, which it also tried at 24 other places. Another learned potential climbed from 32 copies of the lowest tops. DFT tried 3 of the lowest paths, and a lower one may exist. Moves between sites and conformers are taken to be faster than the step. One calculator jumped between all these structures, which is the likely cause of any warning on its trajectory's energy.", "known_errors": ["Against 15 barriers of small molecules on Ru, Rh, Ir and NiAl, derived from measurements (three are those of functionals that match molecular beams, one of them RPBE), the mean absolute error was 0.41 eV (46% of the mean size) in rev-vdW-DF2, 0.50 (55%) in r²SCAN+rVV10, 0.35 (39%) in optB88-vdW and 0.16 (18%) in RPBE. On average rev-vdW-DF2 put the 7 from the gas 0.56 eV (77%) too low, the 5 splittings on the surface 0.29 eV (31%) too low and the 3 recombinations 0.28 eV (22%) too high. In rev-vdW-DF2, 29 differences between them of over 0.2 eV (0.87 on average) were 58% off, and 86% had the right sign. So rev-vdW-DF2 missed our pass mark (0.2 eV and 25%, with differences under 50% off and 85% right in sign). RPBE met it. Trends between faces are barely tested. No measured case had a halogen, a precursor or a large ligand, or was on Mo or a silicide.", "A random 162 steps were searched again on PET-MAD alone, about three times as hard and from another seed. In rev-vdW-DF2 its top was over 0.1 eV lower (about 14% of a typical barrier) in 24, and that much higher in 11. Only 10 of the lower ones were converged saddles that lead to the products, and those were at most 0.5 eV lower.", "As a test of the program alone, VASP made r²SCAN+rVV10 single points on the same structures for 1099 steps of smaller fragments without spin. Its barriers differed from our DFT code's by a mean 0.004 eV (0.6% of their mean size), and by at most 0.03."], "outcome": "The top is a saddle that was converged on DFT's forces, with a negative curvature along its mode. DFT relaxations from its two sides gave the structures before and after it. Those could stop at 0.05 eV/Å, so either may be a shelf and no true minimum.", "top_above_the_reactants_eV": {"rev-vdW-DF2": 0.19, "r²SCAN+rVV10": 0.18, "optB88-vdW": 0.23, "RPBE": 0.32, "range": "0.14 eV, 61% of their mean size (0.05 eV without RPBE)"}, "reaction_energy_eV": {"rev-vdW-DF2": -0.66, "r²SCAN+rVV10": -0.76, "optB88-vdW": -0.58, "RPBE": -0.5, "range": "0.26 eV, 42% of their mean size (0.18 eV without RPBE)", "signs": "agree"}, "rates": {"about": "By transition-state theory, at kT/h over the highest in free energy of the top and the two sides, with no tunnelling, diffusion or count of equivalent paths. Where two fragments meet, a constant is per site, and is to be multiplied by both coverages. The adsorbate's atoms vibrate harmonically on a rigid slab, with imaginary modes and those under 50 cm⁻¹ raised to that, which understates the entropy of what is loosely bound.", "°C": [200, 300, 400], "forward": {"rev-vdW-DF2_zero_point_change_to_the_top_eV": -0.14, "rev-vdW-DF2_prefactor_over_the_top_at_300_°C_per_s": "6.2e+12", "log10_rate_constant_per_s": {"rev-vdW-DF2": [12.1, 12.3, 12.4], "r²SCAN+rVV10": [12.3, 12.4, 12.6], "optB88-vdW": [11.7, 11.9, 12.1], "RPBE": [10.8, 11.2, 11.5], "range": [1.5, 1.2, 1.1], "range_without_RPBE": [0.6, 0.5, 0.5]}}, "backward": {"rev-vdW-DF2_zero_point_change_to_the_top_eV": -0.01, "rev-vdW-DF2_prefactor_over_the_top_at_300_°C_per_s": "8.6e+12", "log10_rate_constant_per_s": {"rev-vdW-DF2": [4.0, 5.6, 6.7], "r²SCAN+rVV10": [3.0, 4.8, 6.0], "optB88-vdW": [4.4, 5.9, 7.0], "RPBE": [4.3, 5.8, 6.9], "range": [1.4, 1.1, 1.0], "range_without_RPBE": [1.4, 1.1, 1.0]}}}, "in_rev-vdW-DF2": {"apart": {"CH3CHCH*": "C to 3 Ru; H to 1 Ru; C to 1 Ru", "CH3CCH*": "C to 3 Ru; C to 2 Ru", "H*": "H to 3 Ru"}, "along_the_path": {"before": {"eV_against_the_top_on_the_structures_mesh": -0.08, "parting_C3–H4_Å": 1.19, "bonded": "C to 2 Ru (×2); H to 1 Ru"}, "top": {"eV_against_the_top_on_the_structures_mesh": 0.0, "parting_C3–H4_Å": 1.44, "bonded": "C to 2 Ru (×2); H to 1 Ru"}, "after": {"eV_against_the_top_on_the_structures_mesh": -0.44, "parting_C3–H4_Å": 2.25, "bonded": "C to 2 Ru (×2); H to 3 Ru"}}, "at_the_top": {"bonds_to_the_slab_Å": {"C1–Ru(s)": [2.03, 2.15], "C3–Ru(s)": [2.14, 2.23], "H4–Ru(s)": [1.75]}, "own_bonds_Å": {"C1–H2": 1.1, "C1–C3": 1.42, "C3–C5": 1.51, "C5–H6": 1.1, "C5–H7": 1.1, "C5–H8": 1.1}, "bader_charge_e": -0.51, "bader_charges_e": {"C1": -0.35, "H2": 0.05, "C3": -0.26, "H4": -0.05, "C5": 0.03, "H6": 0.02, "H7": 0.02, "H8": 0.02}, "work_function_eV": {"clean": 5.2, "with_it": 4.64}, "d_band_centre_of_the_bonded_atoms_when_clean_eV": -1.38, "largest_move_of_a_slab_atom_Å": 0.12, "wavenumbers_cm-1": "749i 99 123 186 221 286 377 436 576 653 717 924 977 984 1103 1260 1339 1409 1424 1521 2923 2935 2986 3017", "structure_Å": "C1 0.00 0.00 1.52; H2 -0.60 -0.17 2.43; C3 1.03 0.97 1.57; H4 2.28 0.37 1.16; C5 1.34 1.72 2.85; H6 1.89 1.07 3.54; H7 0.40 2.02 3.34; H8 1.94 2.62 2.66; Ru(s) -0.56 1.52 0.10; Ru(s) -0.51 -1.34 0.08; Ru(s) 2.13 1.46 -0.21"}}, "run_times": ["a search for a fragment's poses with the learned potential PET-MAD (64 atoms): 387 s on 16 vCPUs (AMD EPYC).", "a search for a step's saddles with the learned potential PET-MAD (64 atoms): 651 s on 16 vCPUs (AMD EPYC).", "rev-vdW-DF2 search for a saddle and its ends in our DFT code, with the learned potential PET-MAD choosing the steps (64 atoms): 474 s on 16 vCPUs (AMD EPYC).", "rev-vdW-DF2 relaxation of a slab in our DFT code (56 atoms): 27 s on 16 vCPUs (AMD EPYC).", "rev-vdW-DF2 single point on a slab in our DFT code, with a search for lower electronic states, 3 runs (56 to 64 atoms): 19 to 373 s each on 16 vCPUs (AMD EPYC, Intel Xeon).", "r²SCAN+rVV10 single point on a slab in our DFT code, with a search for lower electronic states, 2 runs (56 to 64 atoms): 132 to 134 s each on 16 vCPUs (AMD EPYC).", "optB88-vdW single point on a slab in our DFT code, with a search for lower electronic states, 2 runs (56 to 64 atoms): 39 to 45 s each on 16 vCPUs (AMD EPYC).", "RPBE single point on a slab in our DFT code, with a search for lower electronic states, 2 runs (56 to 64 atoms): 31 to 65 s each on 16 vCPUs (AMD EPYC, Intel Xeon).", "searches for saddles and their ends with a learned potential, and not DFT (64 atoms): 24 s on one shared H100.", "rev-vdW-DF2 force constants of an adsorbate by finite differences in our DFT code, 2 runs (64 atoms): 270 to 558 s each on 16 vCPUs (AMD EPYC, Intel Xeon)."]}